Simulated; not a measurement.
{"formula": "YbAuAl", "space_group": "Pnma", "property": "orbital make-up of the electronic states", "method": {"name": "r²SCAN, with Löwdin's projections of the states", "program": "our DFT code", "known_error": "In our tests on 61 crystals, our DFT code and VASP agreed within 0.05 eV on a centre and 1 point on a share nine times in ten, but another choice of orbitals often changes a share by 10 to 60% of itself, and typically moves a centre by 0.1 eV, or by 0.3 for an early metal's d and 0.7 for a metal's p."}, "notes": ["Our DFT code projects the states on free atoms' orbitals, made orthogonal by Löwdin's method, and our own script averages over energy, so counts and shares are approximate.", "A shell's centre is the mean energy of the middle 80% of its filled states, over all its element's atoms, and its marks are the means around their 10% and 90% points. Its count includes its share of the bonds, so a formally empty shell has one too.", "Energies are from the Fermi level, and states are counted down to −12 eV, or −17 for Yb 5d and Al 3p. A shell may have gaps between its marks, so its centre is a mean and needn't be a level. Weight in a distant band can pull a mark far out, and the centre too.", "Densities of states are of both spins, and are converged to about 5%, except beside narrow peaks and in dips. Those at the Fermi level are averaged over about 0.1 eV, so beside a steep edge they take in its tail.", "The rest of the states lies in shells that aren't named, such as most elements' outer s, or in no orbital, as between the atoms. Most metals' empty p shells aren't projected on, so their neighbours' counts and shares take in part of that weight.", "The d shell of Yb is wide enough to take in part of the neighbours' states, so its weight in the filled states and at the Fermi level can be too high.", "These states are calculated without spin–orbit coupling, which would split Au 5d and Yb 4f.", "The remaining notes are on the crystal's structure and ground state.", "r²SCAN binds trivalent Yb too weakly, by about 0.6 eV for each Yb atom beyond its usual error, and divalent YbCl₂ by 0.4, in our tests against measurement. It also puts Yb's filled 4f levels too high, which narrows the gap of a compound of divalent Yb or closes it."], "caution": "The crystal's structure or ground state is in some doubt; see the notes after the results.", "structure": {"cell": {"a": 7.176, "b": 4.475, "c": 7.706}, "sites": [["Yb", "4c", 0.0145, 0.25, 0.1871], ["Au", "4c", 0.2872, 0.25, 0.892], ["Al", "4c", 0.1598, 0.25, 0.5702]], "relaxed_in": "r²SCAN", "starting_structure": "a calculated one from the Materials Project"}, "values": {"filled_shells": {"Yb 5d": {"electrons_per_atom": 1.9, "centre_eV": -3.34, "lower_mark_eV": -7.2, "upper_mark_eV": -0.4}, "Yb 4f": {"electrons_per_atom": 13.7, "centre_eV": -0.33, "lower_mark_eV": -0.4, "upper_mark_eV": -0.3}, "Au 5d": {"electrons_per_atom": 9.5, "centre_eV": -5.49, "lower_mark_eV": -6.2, "upper_mark_eV": -4.6}, "Al 3p": {"electrons_per_atom": 2.3, "centre_eV": -2.89, "lower_mark_eV": -6.4, "upper_mark_eV": -0.4}}, "states_at_the_fermi_level_per_eV_per_atom": 0.76, "mean_states_per_eV_per_atom_in_ranges_from_the_fermi_level": {"−1.5 to 0 eV": 3.48, "−0.3 to 0 eV": 4.8, "0 to 0.3 eV": 0.65, "0 to 1.5 eV": 0.42}, "shares_at_the_fermi_level_percent": {"Yb 4f": 46, "Al 3p": 22, "Yb 5d": 20, "Au 5d": 3, "the rest": 9}, "states_at_the_fermi_level_per_eV_per_atom_of_its_element": {"Yb 5d": 0.46, "Yb 4f": 1.04, "Au 5d": 0.073, "Al 3p": 0.5}}, "ground_state": {"method": "r²SCAN", "program": "our DFT code", "energy_above_hull_meV_per_atom": 0, "magnetic_order": "none"}, "notes_on_the_results": {"notes": ["Within 1.5 eV of the Fermi level the density of states, per eV and atom and averaged over about 0.1 eV, is highest (19.62) at −0.35 eV. It stays above half of that from −0.42 to −0.23 eV. Within 1.5 eV of the Fermi level it is lowest (0.21) at +1.45 eV.", "The remaining notes are on the crystal's structure and ground state.", "Learned potentials relaxed some other structures of this formula and put them higher, and DFT didn't calculate them, so one may still be lower.", "Spin–orbit coupling takes the ground state's density of states at the Fermi level from 0.76 to 1.66 per eV per atom. So large a change may come from a sharp peak, and is then unreliable."]}, "run_times": {"this_property": ["Our DFT code, r²SCAN single point with density of states (12 atoms, 200 k-points, 1,215-point k-mesh for the density of states): 42 s on 16 vCPUs (AMD EPYC)."]}}